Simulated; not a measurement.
{"formula": "YFe2C2", "space_group": "Fddd", "property": "optical response and colour of a metal", "method": {"name": "r²SCAN", "program": "dft", "known_error": "In our tests on 21 metals, its reflectance near 633 nm missed the measured one by 4 percentage points in the median, but by 19 to 28 in copper, TiN and AuAl₂, and in an earlier test by 38 in VN."}, "notes": ["The spectrum is that of independent particles, without local fields or spin–orbit coupling. The free electrons' damping isn't calculated, but taken as 0.1 eV. The transitions between bands are smeared by 0.1 eV, and their lifetimes, which would smooth peaks and dips, are left out.", "A reflectance is a flat surface's at normal incidence, and the colour is that of its mirror reflection in daylight. They and ε are means over polarisations. The film is free-standing and has that mean ε, and the sunlight is AM1.5G. The sphere is far smaller than the wavelength, and a value for a range is a mean over photon energy.", "The lowest plasmon is taken as the first energy at which ε₁ rises through zero with an ε₂ under 2, or under 5 if that zero is sharp. The strongest peak of energy loss can lie far higher. Over 8 eV ε₁ often grazes zero, so the plasmon can be many eV wide, and another zero could have counted. Its energy hasn't been tested against measurement.", "The remaining notes are on the crystal's structure and ground state.", "r²SCAN puts the magnetic metals Cr, Fe and Co too low in energy beside many of their compounds, so one that has been made can seem unstable, most of all where that element is among its competing phases."], "values": {"unscreened_plasma_energy_of_free_electrons_eV": 3.15, "least_unscreened_plasma_energy_over_polarisations_eV": 2.48, "polarisation_of_plasmon_and_onset": "along a", "lowest_plasmon_eV": 11.69, "interband_onset_eV": null, "reflectance_percent": {"450 nm": 43, "550 nm": 54, "633 nm": 52, "650 nm": 51}, "permittivity_at_633_nm": {"ε1": 3.7, "ε2": 21}, "interband_ε2": {"0.5 eV": 38, "0.75 eV": 19, "1 eV": 20, "1.25 eV": 27, "1.5 eV": 28, "2 eV": 21, "3 eV": 13, "5 eV": 10}, "colour_CIELAB": {"L*": 78, "a*": -3, "b*": 9, "C*": 9}, "sunlight_absorbed_by_an_opaque_piece_percent": 47, "daylight_through_a_10_nm_film_percent": 24, "width_of_hyperbolic_range_eV": 0.0, "absorption_of_a_small_sphere_in_water_um2_per_um3": {"400 to 700 nm": 16, "700 to 1350 nm": 4.8}, "mean_interband_ε2_from_800_to_2500_nm": 25}, "structure": {"origin_choice": 2, "cell": {"a": 5.907, "b": 8.37, "c": 8.938}, "sites": [["Y", "8a", 0.125, 0.125, 0.125], ["Fe", "16g", 0.125, 0.125, 0.4911], ["C", "16f", 0.125, 0.4381, 0.125]], "relaxed_in": "r²SCAN", "starting_structure": "a calculated one from the Alexandria database"}, "ground_state": {"method": "r²SCAN", "program": "dft", "energy_above_hull_meV_per_atom": 121, "magnetic_order": "none"}, "notes_on_the_results": {"notes": ["The free electrons' plasma energy is 3.15 eV (3.9 along a, 2.9 along b and 2.5 along c). The plasmon is given for light polarised along a, where the crystal conducts best. That polarisation's ε₁ first rises through zero at 0.91 eV, but with an ε₂ of 20 that is too damped to count as a plasmon. The lowest zero that is sharp, or has little loss, is the plasmon at 11.69 eV.", "Up to 8 eV, the mean ε₂ of the transitions between bands has a local peak of 29 at 1.4 eV. For light polarised along a, the ε₂ of the transitions between bands is already over 1 at 0.3 eV, the lowest energy that is looked at, so no onset is given. A clear window, in which it stays under 1 just above the plasmon, is looked for only where the plasmon lies under 5 eV.", "At 633 nm, depending on the polarisation, it reflects 52% along a, 48% along b and 55% along c, a contrast of 6 points by the unrounded values.", "The absorption of a small sphere of it in water has no strong, clear peak between 0.5 and 5 eV, but rises to 39 μm² per μm³ by 5 eV. The sphere's plasmon needs ε₁ near −3.5 and a small ε₂.", "From 2.89 eV to 3.80 eV, ε₁ is negative for one polarisation and positive for another, and that is the widest of several such stretches. But to count as hyperbolic it has to be larger in size than ε₂ in both, and no such range is 0.05 eV wide. Within that stretch it comes nearest at 3.45 eV, where ε is 2.0 + 7.0i along a, −2.6 + 9.5i along b and 1.5 + 11i along c."]}, "run_times": {"this_property": ["r²SCAN single point with independent-particle optics (10 atoms, 576 k-points, 288-point k-mesh for the optics, 119 bands, k·p interpolation between the k-points): 75 s on 4 vCPUs (AMD EPYC)."]}}